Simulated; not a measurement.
{"formula": "Rb5CuP2", "space_group": "R-3m", "property": "effective masses", "method": {"name": "r²SCAN+rVV10 without spin–orbit coupling or phonons, as the bare bands' conductivity masses, averaged over each edge's carriers at 300 K", "program": "The DFT code and BoltzTraP2 26.3.1", "known_error": "In our tests against HSE06 with spin–orbit coupling, r²SCAN's mean masses were 8% off for the electrons of 12 semiconductors and 13% off for the holes of nine, which were mostly too light."}, "notes": ["A carrier's mass is the harmonic mean over directions.", "The distance to the next band is the least at one k-point, among the states within 0.1 eV of the edge.", "Coordinates of k are in the reciprocal axes of the conventional cell.", "The remaining notes are on the crystal's structure and ground state.", "The gap in r²SCAN+rVV10 is typically 20 to 30% too narrow, by our tests."], "values": {"electron_mass_mₑ": 0.26, "electron_masses_by_direction_mₑ": {"in the ab plane": 0.27, "along c": 0.25}, "electron_density_of_states_mass_mₑ": 0.26, "effective_density_of_conduction_states_at_300_K_per_cm3": 3.3e+18, "conduction_bottom_at": "Γ", "distance_to_the_next_conduction_band_eV": 1.16, "hole_mass_mₑ": 1.7, "hole_masses_by_direction_mₑ": {"in the ab plane": 1.7, "along c": 1.6}, "hole_density_of_states_mass_mₑ": 3.7, "effective_density_of_valence_states_at_300_K_per_cm3": 1.8e+20, "valence_top_at": "zone-boundary point k = (0.5, 0, 0.5)", "distance_to_the_next_valence_band_eV": 0.22}, "structure": {"cell": {"a": 5.797, "c": 26.182}, "sites": [["Rb", "3a", 0, 0, 0], ["Rb", "6c", 0, 0, 0.1389], ["Rb", "6c", 0, 0, 0.2834], ["Cu", "3b", 0, 0, 0.5], ["P", "6c", 0, 0, 0.4154]], "relaxed_in": "r²SCAN+rVV10", "starting_structure": "a calculated one from the Alexandria database"}, "ground_state": {"method": "r²SCAN+rVV10", "program": "dft", "energy_above_hull_meV_per_atom": 0, "magnetic_order": "none"}, "run_times": {"this_property": ["r²SCAN+rVV10 single point with band energies, 2 runs (8 atoms, 49 k-points): 7 s (bands at 28 k-points) and 10 s (bands at 55 k-points) on 4 vCPUs (AMD EPYC).", "r²SCAN+rVV10 single point with band energies, 4 runs (8 atoms, 49 k-points): from 7 s (bands at 180 k-points) to 10 s (bands at 320 k-points) on 16 vCPUs (AMD EPYC), summing to 36 s.", "BoltzTraP2, band interpolation and Boltzmann transport (8 atoms, 3 bands, 381 irreducible k-points): 9 s on 4 vCPUs (Intel Xeon).", "Together these used 11 vCPU-minutes."]}}